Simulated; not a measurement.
{"step": "Mo(N(CH3)2)* → Mo* + N(CH3)2*", "face": "hexagonal MoSi₂(10-11)", "about": "Part of a network of reactions for the thermal atomic layer deposition of MoSi2 on itself. The slab was cut from the crystal at rev-vdW-DF2's lattice (a = 4.612, c = 6.600 Å), and is 6.8 Å thick, with its lowest 45% of atoms held and Si outermost. In rev-vdW-DF2 it had the lowest surface energy, by only 0.7%, of 24 endings of 6 low-index faces that aren't polar, each in its smallest cell, at chemical potentials midway between those of the film's equilibria with its two neighbouring solids. In rev-vdW-DF2's tests of this slab with Cl, CO and an adatom, a finer k-mesh than the energies' moved an energy of adsorption by up to 0.02 eV (1.5%), a wider cell (where the site was the same) by 0.02 eV (1.3%), and more held layers by 0.03 eV (2.0%), where the percentages are of those energies' mean size. The solid MoSi2 of a cycle's reactions is the usual form, against which this one's static energy is +0.028 eV an atom in rev-vdW-DF2. The film is taken to be this form of the crystal, though it may grow in another, or be amorphous.", "method": "Plane-wave PAW DFT in our DFT code. rev-vdW-DF2 made the structures and vibrations, from starts that learned potentials proposed, and r²SCAN+rVV10, optB88-vdW and RPBE are single points on those structures. optB88-vdW is close kin to rev-vdW-DF2, so their agreement shows little, and RPBE has no dispersion, so it binds large fragments too weakly. A star marks what is adsorbed. Each fragment is alone in its cell on a clean face, where a film that grows is crowded and rough. Energies are electronic, with no zero-point energy unless they say so. The slab is Mo18Si42, with its lowest 27 atoms held, in a cell of 1.07 nm² by 25 Å, with a dipole correction. Its k-mesh is 2×2 shifted for structures and 3×3 for energies, which are extrapolated from a Gaussian smearing of 0.2 eV. Each energy had a search for lower electronic states. rev-vdW-DF2's also tested for a magnet, and the other methods have spin only where it found one. Wavenumbers are with the slab held still, so by the reduced mass the stretch of a bond to one of its atoms is too low, by up to about half where that atom is much the lighter. Reactants and products are each at their lowest found, and apart, from runs that aren't among those timed here. Atoms count as bonded within 1.22 times the sum of their covalent radii plus 0.1 Å, and hollows of different stacking aren't told apart.", "search": "The learned potential PET-MAD began 18 scans and 40 guesses with the bonds half made, and refined the lowest, which it also tried at 24 other places. Another learned potential climbed from 32 copies of the lowest tops. DFT tried 3 of the lowest paths, and a lower one may exist. Moves between sites and conformers are taken to be faster than the step. One calculator jumped between all these structures, which is the likely cause of any warning on its trajectory's energy.", "known_errors": ["Against 15 barriers of small molecules on Ru, Rh, Ir and NiAl, derived from measurements (three are those of functionals that match molecular beams, one of them RPBE), the mean absolute error was 0.41 eV (46% of the mean size) in rev-vdW-DF2, 0.50 (55%) in r²SCAN+rVV10, 0.35 (39%) in optB88-vdW and 0.16 (18%) in RPBE. On average rev-vdW-DF2 put the 7 from the gas 0.56 eV (77%) too low, the 5 splittings on the surface 0.29 eV (31%) too low and the 3 recombinations 0.28 eV (22%) too high. In rev-vdW-DF2, 29 differences between them of over 0.2 eV (0.87 on average) were 58% off, and 86% had the right sign. So rev-vdW-DF2 missed our pass mark (0.2 eV and 25%, with differences under 50% off and 85% right in sign). RPBE met it. Trends between faces are barely tested. No measured case had a halogen, a precursor or a large ligand, or was on Mo or a silicide.", "In all 26 whole reactions that were checked against tabulated enthalpies (of metal halides, carbonyls and RuO₄), all four methods put the way from the gaseous precursor to the film too far uphill, by a mean 1.6 to 1.9 eV a molecule (47% to 57% of the mean size). Their spread doesn't show this error, and how it's shared among the steps is unknown.", "A random 162 steps were searched again on PET-MAD alone, about three times as hard and from another seed. In rev-vdW-DF2 its top was over 0.1 eV lower (about 14% of a typical barrier) in 24, and that much higher in 11. Only 10 of the lower ones were converged saddles that lead to the products, and those were at most 0.5 eV lower.", "As a test of the program alone, VASP made r²SCAN+rVV10 single points on the same structures for 1099 steps of smaller fragments without spin. Its barriers differed from our DFT code's by a mean 0.004 eV (0.6% of their mean size), and by at most 0.03."], "outcome": "The top is a saddle that was converged on DFT's forces, with a negative curvature along its mode. DFT relaxations from its two sides gave the structures before and after it. Those could stop at 0.05 eV/Å, so either may be a shelf and no true minimum.", "top_above_the_reactants_eV": {"rev-vdW-DF2": 0.83, "r²SCAN+rVV10": 0.86, "optB88-vdW": 0.82, "RPBE": 1.03, "range": "0.21 eV, 24% of their mean size (0.04 eV without RPBE)"}, "reaction_energy_eV": {"rev-vdW-DF2": 0.43, "r²SCAN+rVV10": 0.62, "optB88-vdW": 0.43, "RPBE": 0.76, "range": "0.33 eV, 59% of their mean size (0.19 eV without RPBE)", "signs": "agree"}, "rates": {"about": "By transition-state theory, at kT/h over the highest in free energy of the top and the two sides, with no tunnelling, diffusion or count of equivalent paths. Where two fragments meet, a constant is per site, and is to be multiplied by both coverages. The adsorbate's atoms vibrate harmonically on a rigid slab, with imaginary modes and those under 50 cm⁻¹ raised to that, which understates the entropy of what is loosely bound.", "°C": [200, 300, 400], "forward": {"rev-vdW-DF2_zero_point_change_to_the_top_eV": 0.01, "rev-vdW-DF2_prefactor_over_the_top_at_300_°C_per_s": "8.8e+11", "log10_rate_constant_per_s": {"rev-vdW-DF2": [3.1, 4.6, 5.7], "r²SCAN+rVV10": [2.7, 4.4, 5.5], "optB88-vdW": [3.2, 4.7, 5.8], "RPBE": [0.9, 2.8, 4.2], "range": [2.3, 1.9, 1.6], "range_without_RPBE": [0.5, 0.3, 0.3]}}, "backward": {"rev-vdW-DF2_zero_point_change_to_the_top_eV": -0.02, "rev-vdW-DF2_prefactor_over_the_top_at_300_°C_per_s": "7.0e+12", "log10_rate_constant_per_s": {"rev-vdW-DF2": [8.8, 9.5, 10.0], "r²SCAN+rVV10": [10.5, 11.0, 11.3], "optB88-vdW": [9.0, 9.7, 10.2], "RPBE": [10.2, 10.6, 11.0], "range": [1.7, 1.5, 1.3], "range_without_RPBE": [1.7, 1.5, 1.3]}}}, "in_rev-vdW-DF2": {"apart": {"Mo(N(CH3)2)*": "Mo to 1 Mo and 3 Si", "Mo*": "Mo to 2 Mo and 4 Si", "N(CH3)2*": "N to 2 Si"}, "along_the_path": {"before": {"eV_against_the_top_on_the_structures_mesh": -0.2, "parting_Mo1–N6_Å": 2.34, "bonded": "Mo to 1 Mo and 4 Si; N to 1 Si"}, "top": {"eV_against_the_top_on_the_structures_mesh": 0.0, "parting_Mo1–N6_Å": 3.19, "bonded": "Mo to 1 Mo and 4 Si; N to 1 Si"}, "after": {"eV_against_the_top_on_the_structures_mesh": -0.34, "parting_Mo1–N6_Å": 4.24, "bonded": "Mo to 1 Mo and 4 Si; N to 2 Si"}}, "at_the_top": {"bonds_to_the_slab_Å": {"Mo1–Mo(s)": [2.38], "Mo1–Si(s)": [2.44, 2.46, 2.52, 2.66], "N6–Si(s)": [1.76]}, "own_bonds_Å": {"C2–N6": 1.46, "N6–C7": 1.46}, "bader_charge_e": -0.58, "bader_charges_e": {"Mo1": 0.14, "C2": 0.33, "N6": -1.42, "C7": 0.33}, "work_function_eV": {"clean": 5.07, "with_it": 4.13}, "d_band_centre_of_the_bonded_atoms_when_clean_eV": -0.28, "largest_move_of_a_slab_atom_Å": 0.35, "wavenumbers_cm-1": "20 71 99 118 155 184 231 236 256 278 300 517 943 1043 1072 1116 1145 1243 1390 1411 1414 1425 1438 1461 2872 2880 2911 2930 2987 3005", "structure_Å": "Mo1 0.00 0.00 0.65; C2 0.06 -3.01 2.59; H3 0.17 -4.08 2.86; H4 -0.07 -2.45 3.54; H5 0.98 -2.68 2.11; N6 -1.09 -2.79 1.72; C7 -2.35 -3.15 2.36; H8 -3.20 -2.92 1.70; H9 -2.48 -2.59 3.30; H10 -2.39 -4.24 2.60; Mo(s) 0.08 0.88 -1.56; Si(s) 1.16 -1.54 -0.85; Si(s) -2.18 -0.31 -0.45; Si(s) -1.00 -2.39 0.02; Si(s) 2.40 0.60 0.15"}}, "doubts": ["Some of these results are doubtful; see the notes after them."], "notes_on_the_results": {"doubts": ["On a rigid slab the saddle has no imaginary mode, so its lowest one is left out of the rates."]}, "run_times": ["a search for a fragment's poses with the learned potential PET-MAD (70 atoms): 577 s on 16 vCPUs (Intel Xeon).", "a search for a step's saddles with the learned potential PET-MAD (70 atoms): 1,322 s on 16 vCPUs (AMD EPYC).", "rev-vdW-DF2 search for a saddle and its ends in our DFT code, with the learned potential PET-MAD choosing the steps, 2 runs (70 atoms): 391 to 1,832 s each on 16 vCPUs (Intel Xeon).", "rev-vdW-DF2 relaxation of a slab in our DFT code (60 atoms): 35 s on 16 vCPUs (Intel Xeon).", "rev-vdW-DF2 single point on a slab in our DFT code, with a search for lower electronic states, 3 runs (60 to 70 atoms): 21 to 727 s each on 16 vCPUs (AMD EPYC, Intel Xeon).", "r²SCAN+rVV10 single point on a slab in our DFT code, with a search for lower electronic states, 2 runs (60 to 70 atoms): 94 to 320 s each on 16 vCPUs (Intel Xeon).", "optB88-vdW single point on a slab in our DFT code, with a search for lower electronic states, 2 runs (60 to 70 atoms): 38 to 59 s each on 16 vCPUs (AMD EPYC, Intel Xeon).", "RPBE single point on a slab in our DFT code, with a search for lower electronic states, 2 runs (60 to 70 atoms): 33 to 118 s each on 16 vCPUs (Intel Xeon).", "searches for saddles and their ends with a learned potential, and not DFT (70 atoms): 33 s on one shared H100.", "rev-vdW-DF2 force constants of an adsorbate by finite differences in our DFT code, 2 runs (70 atoms): 254 to 566 s each on 16 vCPUs (AMD EPYC, Intel Xeon)."]}